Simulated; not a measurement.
{"property": "core-level binding energies and their shifts (XPS)", "surface": "bare amorphous Al₂O₃", "species": "EtOH (ethanol), adsorbed whole. Its O is bonded to 1 Al of the surface.", "structure_from": "r²SCAN+rVV10 in our DFT code relaxed it, after a search with a learned potential. It's the lowest structure found in which the adsorbate stays whole, but the search also met a lower product of a reaction. In that functional it lies at -1.58 eV from the clean slab and the free adsorbate.", "series": ["Core levels after adsorption of water and the alcohols, ROH, on bare amorphous Al₂O₃, changing the group R", "Core levels after adsorption of EtOH on bare Al₂O₃, changing its form and face", "Core levels after adsorption of EtOH on amorphous Al₂O₃, changing how the surface is ended"], "slab": "The slab was cut from a glass that the learned potential PET-MAD-S 1.6 quenched from the melt, and that r²SCAN+rVV10 relaxed to zero stress. Its lower part is held, and carries three split water molecules. That potential placed the water, and annealed the slab, and r²SCAN+rVV10 then chose among several forms. Here its cell has 36 Al, 58 O, 12 H and 2 C in all, on 1.11 nm², which makes 0.90 of the added species per nm². This is one patch of 1.1 nm² of one glass, whose sites differ from each other and from other patches'.", "definition": "A binding energy is the energy that takes one electron out of that atom's core shell, with the other electrons relaxed and the nuclei held, as in the main line of an X-ray photoelectron spectrum (XPS). It counts from the clean face's vacuum level, with the substrate's own lines held where they are on the clean face, as spectra are aligned in practice. A measured spectrum counts from the sample's Fermi level, and so lies several eV lower, so it's the distances between the lines here, the substrate's included, that compare with one. A shift is this line less the other, so that a positive one is a higher binding energy. Its initial-state part is the change in the depth of the shell's Kohn–Sham level without a hole, and its final-state part is the rest, which is negative where the hole is better screened. Satellites, multiplets and vibrations are left out.", "method": "Plane-wave PAW DFT in VASP 6.6.1, in r²SCAN, HSE06 and PBEsol, all on that one structure, with a cutoff of 450 eV, real-space projectors, Gaussian smearing of 0.05 eV, the Γ point, and the Coulomb kernel cut off across the vacuum. The PAW files are Al_GW, O, H and C. Each energy is the difference of two self-consistent total energies, with and without the hole (ΔSCF). The hole is spherical and has no spin, and the rest of the core is frozen. The runs have no spin. The electron leaves the slab. Our own classical correction turns the thin slab, with a hole in every cell, into a thick solid with one hole. It treats the hole as a charge in a layered dielectric (after Komsa and Pasquarello, Phys. Rev. Lett. 110, 095505, 2013), whose permittivity is the slab's own answer to a field in r²SCAN. With a hole the bands' fillings are held, with few or no empty bands, so VASP's warnings of too few bands and of their order are expected. The energy is minimised until a step gains under 3 meV, or for at most 16 steps (twice, if those still gain over 30), in PBEsol from the ground state's orbitals, and then in each other functional from the last one's. That aims at the state which grows out of the ground state, though where the hole pulls an empty level down, electrons can drift into it. Charges are Bader's, from critic2, and count the hole's own. They're only a rough guide to a shift, since a hole makes its atom's basin swell, and the border between two atoms of one element moves easily. So a species' gain of Bader electrons overstates what the hole draws from the slab, most of all where its atom is bonded to the surface. A bond here is a distance within about 0.4 Å of the sum of two covalent radii.", "scale": "The calculation gives only differences, so each functional is made to match one measured line of each element, which no shift depends on: O 1s at 539.9 eV in H2O gas (as given by Ozaki et al., 2016); C 1s at 290.84 eV in CH4 gas (as given by Wang and Chong, 2025); Al 2p3/2 at 72.7 eV from the Fermi level in aluminium (as given by Preobrajenski et al., 2021), with HSE06 made to match r²SCAN on AlCl3 gas instead. ", "known_errors": "Our lab check was on OH, water and small molecules on oxides, half of them on TiO₂. r²SCAN missed 14 measured shifts between two lines of one element in one sample by 0.30 eV on average, or 11% of their mean size (HSE06 by 0.31 eV and PBEsol by 0.29 eV), and by 1.1 at most, and had the right sign in 14 of the 14 of 0.2 eV or more. It missed 4 distances between lines of unlike elements by 0.34 eV on average, or 0.16% (HSE06 by 0.26 eV and PBEsol by 0.53 eV), and by 0.5 at most. That met our own marks. The scale of Al is set in a metallic crystal, and carries over to other materials less well. On such scales r²SCAN's binding energies of gases were off from measurements by -0.1 to +0.1 eV for Sn, -1.2 to -0.3 eV for Ti, -1.1 to -0.3 eV for Cr, +0.3 to +0.4 eV for Fe and +0.2 to +0.9 eV for Co (at most 0.3%), and no other element was tested. A distance between such a line and another element's has that error too, and shifts between like compounds should be surer. On the molecules by which we chose the PAW files, r²SCAN's shifts differed on average from those of all-electron PySCF, whose whole core relaxes, by 0.03 eV for O (2%; 8 molecules; 0.05 eV in the final-state part alone), 0.05 eV for C (1%; 10 molecules; 0.03 eV in the final-state part alone) and 0.15 eV for Al (6%; 6 molecules; 0.09 eV in the final-state part alone). In tests on a few insulators and semiconductors, a line moved by 0.03 eV on average and 0.16 at most with the holes twice as far apart, at the same coverage (21 holes, in PBEsol); by 0.03 eV on average and 0.10 at most with a thicker slab (9 holes, in PBEsol); by 0.01 eV on average and 0.08 at most with a finer k-mesh (15 holes, in PBEsol); by 0.03 eV on average and 0.13 at most with a cutoff of 600 eV and exact projectors (9 holes, in r²SCAN). Between our thin slabs of one compound, the distance of the substrate's own lines from each other varies by up to about 0.4 eV (0.7 in SrTiO₃). No shift of a surface species from a free molecule was checked against measurements, and such a one also has the error of the face's vacuum level. The lines are for this coverage, and include the field of the species in the other cells. In three PBEsol tests outside metals, a quarter of the coverage moved a line by 0.14 to 0.37 eV, or 14 to 27% of the species' change to the vacuum level. A line also depends on its structure: bonds 0.02 Å shorter moved one molecule's Hf 4f by 0.22 eV.", "substrate": {"about": "Its own lines are of a hole on one atom near the clean slab's middle, which is only 4 Å under its outermost atoms, moved by their initial-state shifts to the mean of that element's atoms there.", "binding_energy_eV": {"Al 2p3/2": {"r²SCAN": 80.01, "HSE06": 79.96, "PBEsol": 79.77}, "O 1s": {"r²SCAN": 536.87, "HSE06": 536.83, "PBEsol": 536.89}}, "standard_deviation_of_those_atoms'_levels_in_r²SCAN_eV": {"Al": 0.31, "O": 0.49}, "electronic_permittivity_in_the_slab's_middle_in_r²SCAN": 2.8, "change_of_the_vacuum_level_from_the_clean_face's_in_r²SCAN_eV": -1.08}, "lines": [{"line": "O 1s", "atom": "O1", "which_is": "O in EtOH, bonded to H and C, and to Al of the surface", "atoms_like_it_with_itself": 1, "bond_lengths_ang": {"H": [0.97], "C": [1.46], "surface Al": [1.91]}, "height_over_the_clean_face's_outermost_heavy_atom_ang": 1.5, "binding_energy_eV": {"r²SCAN": 540.52, "HSE06": 540.54, "PBEsol": 540.48}, "shifts": [{"from": "the substrate's own line", "eV": {"r²SCAN": 3.65, "HSE06": 3.71, "PBEsol": 3.59}, "initial-state_part_in_r²SCAN_eV": 2.7, "final-state_part_in_r²SCAN_eV": 0.95}, {"from": "free EtOH's O bonded to H and C", "eV": {"r²SCAN": 1.75, "HSE06": 1.78, "PBEsol": 1.64}, "initial-state_part_in_r²SCAN_eV": 2.95, "final-state_part_in_r²SCAN_eV": -1.2}], "in_r²SCAN": {"bader_charge_without_and_with_the_hole_e": [-1.33, -0.82], "species'_gain_of_bader_electrons_with_the_hole": 0.12, "correction_for_the_hole's_images_already_included_eV": 3.03}}, {"line": "C 1s", "atom": "C2", "which_is": "C in EtOH, bonded to 2 H, O and C", "atoms_like_it_with_itself": 1, "bond_lengths_ang": {"H": [1.09, 1.09], "O": [1.46], "C": [1.51]}, "height_over_the_clean_face's_outermost_heavy_atom_ang": 1.9, "binding_energy_eV": {"r²SCAN": 293.28, "HSE06": 293.37, "PBEsol": 293.15}, "shifts": [{"from": "free EtOH's C bonded to 2 H, O and C", "eV": {"r²SCAN": 0.93, "HSE06": 0.99, "PBEsol": 0.8}, "initial-state_part_in_r²SCAN_eV": 1.91, "final-state_part_in_r²SCAN_eV": -0.98}], "in_r²SCAN": {"bader_charge_without_and_with_the_hole_e": [0.42, -0.61], "species'_gain_of_bader_electrons_with_the_hole": 0.12, "correction_for_the_hole's_images_already_included_eV": 3.08}}, {"line": "C 1s", "atom": "C3", "which_is": "C in EtOH, bonded to 3 H and C", "atoms_like_it_with_itself": 1, "bond_lengths_ang": {"H": [1.09, 1.09, 1.09], "C": [1.51]}, "height_over_the_clean_face's_outermost_heavy_atom_ang": 1.6, "binding_energy_eV": {"r²SCAN": 291.23, "HSE06": 291.26, "PBEsol": 291.16}, "shifts": [{"from": "free EtOH's C bonded to 3 H and C", "eV": {"r²SCAN": 0.5, "HSE06": 0.51, "PBEsol": 0.39}, "initial-state_part_in_r²SCAN_eV": 1.42, "final-state_part_in_r²SCAN_eV": -0.92}], "in_r²SCAN": {"bader_charge_without_and_with_the_hole_e": [0.01, -1.12], "species'_gain_of_bader_electrons_with_the_hole": 0.07, "correction_for_the_hole's_images_already_included_eV": 3.08}}, {"line": "Al 2p3/2", "atom": "Al4", "which_is": "surface Al bonded to 3 O, and to O of the species", "atoms_like_it_with_itself": 1, "bond_lengths_ang": {"O": [1.7, 1.7, 1.8], "species O": [1.91]}, "height_over_the_clean_face's_outermost_heavy_atom_ang": -0.2, "binding_energy_eV": {"r²SCAN": 79.5, "HSE06": 79.47, "PBEsol": 79.35}, "shifts": [{"from": "the substrate's own line", "eV": {"r²SCAN": -0.51, "HSE06": -0.49, "PBEsol": -0.42}, "initial-state_part_in_r²SCAN_eV": -0.9, "final-state_part_in_r²SCAN_eV": 0.39}], "in_r²SCAN": {"bader_charge_without_and_with_the_hole_e": [2.47, 2.95], "correction_for_the_hole's_images_already_included_eV": 2.78}}], "agreement_of_the_functionals": {"shifts_whose_sign_they_agree_on": 5, "shifts_whose_sign_they_disagree_on": 0, "their_mean_span": "0.13 eV, or 9% of the shifts' mean size"}, "clean_face's_top_atoms'_binding_energies_in_r²SCAN_eV": ["O bonded to 3 Al, 0.7 Å deep: 536.45", "O bonded to 3 Al, 1.3 Å deep: 537.56", "Al bonded to 4 O, 1.8 Å deep: 80.06", "O bonded to 2 Al, 1.2 Å deep: 535.84", "O bonded to 2 Al, 0.9 Å deep: 536.95", "Al bonded to 5 O, 0.9 Å deep: 79.80", "Al bonded to 5 O, 2.2 Å deep: 80.39", "Al bonded to 3 O, 0.5 Å deep: 79.98"], "structure": {"about": "In Å, with z along the outward normal. The atoms with lines are numbered, and the rest of the species and the slab's nearest atoms follow.", "cell_ang": [[10.363, 0.0, 0.0], [-0.074, 10.699, 0.0], [0.0, 0.0, 23.0]], "atoms": ["O1 0.00 0.00 0.00", "C2 1.12 -0.88 0.33", "C3 0.76 -2.33 0.12", "Al4 -0.41 0.74 -1.71", "H 0.51 -2.51 -0.93", "H -0.08 -2.63 0.75", "H 1.62 -2.95 0.37", "H 1.39 -0.67 1.37", "H 1.94 -0.56 -0.31", "H -0.84 -0.38 0.29", "O -2.09 0.67 -1.50", "O 0.69 1.99 -2.04", "O 0.21 -0.55 -2.80", "O 2.45 -2.26 -2.74", "O -0.50 -3.24 -3.41", "O 3.03 0.57 -2.70", "Al 1.89 -0.74 -3.23", "O -2.17 -1.89 -2.17", "Al -3.13 -0.37 -2.46", "Al -0.98 -1.47 -3.72", "Al 2.18 2.24 -2.84", "O -2.34 -0.30 -4.11", "Al -2.14 -3.49 -2.75", "O -0.40 1.22 -5.11"]}, "run_times": ["the ground state of a slab in VASP, in PBEsol and then r²SCAN and then HSE06, with its answer to a field (108 atoms): 511 s on 16 vCPUs (Intel Xeon).", "a core hole of a slab in VASP, in PBEsol and then r²SCAN and then HSE06, 4 runs (108 atoms): 306 to 378 s each on 16 vCPUs (AMD EPYC, Intel Xeon)."]}